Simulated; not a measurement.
{"formula": "Mn3Ga2Cr12Se24", "space_group": "I-4m2", "property": "electric field gradients and quadrupole couplings", "method": {"name": "r²SCAN", "program": "dft", "known_error": "In our tests on 74 crystals, none a known magnet or with a U, 83 quadrupole couplings lay typically 10% from the measured ones, but small ones can be far off, and in four salts with nearly degenerate d orbitals Fe's Mössbauer splittings were mostly 1.6 to 3 times too large."}, "notes": ["The gradients are for atoms at rest. Vzz is the tensor's principal value of largest size. A coupling is the size of eQVzz/h, for the isotope's tabulated quadrupole moment Q (Stone, IAEA, INDC(NDS)-0833, 2021). A site's number counts its element's sites in the structure's order.", "The gradients are those of the magnetic state, whose order, uneven filling of the orbitals or slight distortion can give a site a gradient or an asymmetry that the structure's symmetry forbids. Where it makes a site's atoms differ, the largest is given. An NQR line leaves out the hyperfine field of that order, which would split it.", "The remaining notes are on the crystal's structure and ground state.", "r²SCAN can choose the wrong magnetic order, or give one to a crystal that really has none."], "caution": "Some of these results are doubtful; see the notes after them.", "values": {"sites": {"Mn1": {"Vzz_1e21_V_per_m2": -0.34, "asymmetry": 0.0, "isotope": "55Mn", "quadrupole_coupling_size_MHz": 2.69, "highest_NQR_line_MHz": 0.808}, "Mn2": {"Vzz_1e21_V_per_m2": 0.129, "asymmetry": 0.33, "isotope": "55Mn", "quadrupole_coupling_size_MHz": 1.03, "highest_NQR_line_MHz": 0.302}, "Ga": {"Vzz_1e21_V_per_m2": -2.25, "asymmetry": 0.7, "Vzz_axis": "at right angles to c", "isotope": "69Ga", "quadrupole_coupling_size_MHz": 9.31, "highest_NQR_line_MHz": 5.02}, "Cr1": {"Vzz_1e21_V_per_m2": -1.25, "asymmetry": 0.88, "isotope": "53Cr", "quadrupole_coupling_size_MHz": 4.55, "highest_NQR_line_MHz": 2.55}, "Cr2": {"Vzz_1e21_V_per_m2": -2.5, "asymmetry": 0.31, "isotope": "53Cr", "quadrupole_coupling_size_MHz": 9.08, "highest_NQR_line_MHz": 4.61}, "Cr3": {"Vzz_1e21_V_per_m2": 1.4, "asymmetry": 0.75, "isotope": "53Cr", "quadrupole_coupling_size_MHz": 5.09, "highest_NQR_line_MHz": 2.77}, "Se1": {"Vzz_1e21_V_per_m2": -3.07, "asymmetry": 0.91}, "Se2": {"Vzz_1e21_V_per_m2": 2.0, "asymmetry": 0.79}, "Se3": {"Vzz_1e21_V_per_m2": -3.63, "asymmetry": 0.18}, "Se4": {"Vzz_1e21_V_per_m2": 17.1, "asymmetry": 0.1}, "Se5": {"Vzz_1e21_V_per_m2": 20.3, "asymmetry": 0.06}, "Se6": {"Vzz_1e21_V_per_m2": -2.6, "asymmetry": 0.83}}}, "structure": {"cell": {"a": 7.489, "c": 31.746}, "sites": [["Mn", "2a", 0, 0, 0], ["Mn", "4f", 0, 0.5, 0.0835], ["Ga", "4e", 0, 0, 0.3305], ["Cr", "8i", 0.2362, 0, 0.7923], ["Cr", "8i", 0.2476, 0, 0.128], ["Cr", "8i", 0.2489, 0, 0.4576], ["Se", "8i", 0.2279, 0, 0.8713], ["Se", "8i", 0.2302, 0, 0.5377], ["Se", "8i", 0.2325, 0, 0.2062], ["Se", "8i", 0.2655, 0, 0.3764], ["Se", "8i", 0.2698, 0, 0.7116], ["Se", "8i", 0.2716, 0, 0.0466]], "relaxed_in": "r²SCAN", "starting_structure": "a guess, made by putting other elements into another crystal's structure, and relaxing or resizing it with learned potentials"}, "ground_state": {"method": "r²SCAN", "program": "dft", "energy_above_hull_meV_per_atom": 1, "magnetic_order": "ferromagnetic", "kind_of_order_is_decided_in_this_method": false}, "notes_on_the_results": {"notes": ["By Löwdin's projections, Ga's p orbital along the axis of Vzz holds 0.57 electrons, and the two across it 0.54 each on average. These counts move charge from anions to cations, so they compare only between sites with like neighbours, and to about 0.03 electron. In our tests an imbalance of under 0.2 electron followed the gradient poorly.", "Where the asymmetry is near 1, Vzz's sign and axis say little.", "The remaining notes are on the crystal's structure and ground state.", "The magnetic order is undecided, since the lowest states are too close to rank with confidence.", "The gap depends on the order: in r²SCAN and on the same k-points, another state, with opposed spins and no net moment, has a gap that is 0.25 eV wider.", "Without a U, the gap in r²SCAN of a compound with moments on an open d shell can be several times too narrow."]}, "run_times": {"this_property": ["r²SCAN single point with electric field gradients (41 atoms, 64 k-points, spin-polarised): 5.2 min on 16 vCPUs (Intel Xeon).", "r²SCAN single point (41 atoms, 64 k-points, spin-polarised): 2.7 min on 16 vCPUs (AMD EPYC).", "Together these used 2.1 vCPU-hours."]}}